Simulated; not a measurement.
{"formula": "RbLi2(BH4)3", "space_group": "P6_222", "property": "elastic stiffness", "method": {"name": "r²SCAN, from the stresses under small strains with the atoms relaxed, at 0 K", "program": "dft", "known_error": "In our tests of r²SCAN on semiconductors and insulators without moments, the bulk modulus was typically 6% from the measured one (167 crystals), and the shear modulus 4%, mostly too high (57)."}, "notes": ["The remaining notes are on the crystal's structure and ground state.", "The gap in r²SCAN is typically 20 to 30% too narrow, by our tests."], "caution": "Some of these results are doubtful; see the notes after them.", "values": {"bulk_modulus_GPa": null, "shear_modulus_GPa": null, "young_modulus_GPa": null, "poisson_ratio": null, "elastically_stable": null, "elastic_constants_GPa": null, "density_g_per_cm3": 1.33}, "structure": {"cell": {"a": 7.314, "c": 11.61}, "sites": [["Rb", "3c", 0.5, 0, 0], ["Li", "6i", 0.1345, 0.269, 0], ["B", "3b", 0, 0, 0.5], ["B", "6f", 0.5, 0, 0.2946], ["H", "12k", 0.0395, 0.1524, 0.7739], ["H", "12k", 0.0769, 0.4226, 0.3091], ["H", "12k", 0.1403, 0.507, 0.9011]], "relaxed_in": "r²SCAN", "starting_structure": "a calculated one from the Materials Cloud three-dimensional crystals database, as copied in the data set Massive Atomic Diversity"}, "ground_state": {"method": "r²SCAN", "program": "dft", "energy_above_hull_meV_per_atom": 7, "magnetic_order": "none"}, "notes_on_the_results": {"notes": ["A strain of about 1% moves atoms by up to 0.64 Å, and that cell ends about 3 meV per atom below the relaxed crystal. So the crystal is unstable, or only a small barrier keeps it from a lower structure, and there are no reliable elastic constants. Atoms of the site H1, counting that element's sites in the structure's order, move furthest, one of them roughly along a, under the strain ε₁ = +0.3%, ε₂ = +0.7%, ε₄ = +0.8%, ε₅ = −1.3%, ε₆ = +0.9% (x along a and y in the plane of a and b).", "A linear fit to the stresses all the same gives, in GPa, C₁₁ = 30.6, C₁₂ = 14.1, C₁₃ = 6.2, C₃₃ = 33.0, C₄₄ = −6.7 (atoms relaxed under strains of about 1%, x along a and y in the plane of a and b). By those the crystal would be mechanically unstable. These numbers may be far off, and don't count as results.", "That fit includes the lower structure's stress, so its numbers aren't this crystal's."]}, "run_times": {"this_property": ["r²SCAN relaxation in a fixed cell for the elastic constants, 4 runs (54 atoms, 48 k-points): from 17 s (4 steps) to 78 s (9 steps) on 16 vCPUs (AMD EPYC), summing to 3.0 min."]}}